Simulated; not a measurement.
{"formula": "MgZr4(PO4)6", "space_group": "Pc", "property": "Bader charges", "method": {"name": "r²SCAN, with Bader's analysis of the density", "program": "our DFT code", "known_error": "In our tests on over 100 crystals, our DFT code's and VASP's mean charges of an element differed by 0.01 e in the median, and by about 0.3 e at most, in perchlorates, where our DFT code's match a calculation with all the electrons."}, "notes": ["Sites are numbered by element in the order of the structure's list, and are given only where an element's atoms differ by 0.05 e or more.", "A Bader charge is not an oxidation state: in a salt it's usually smaller, and in an alloy it also counts how the atoms share the space.", "Our own script averages the atoms' charges, and gives any maximum of the density on a bond between two like atoms of a non-metal or metalloid to those atoms.", "The remaining notes are on the crystal's structure and ground state.", "The gap in r²SCAN is typically 20 to 30% too narrow, by our tests."], "values": {"mean_charges_e": {"Mg": 1.78, "Zr": 2.82, "P": 3.91, "O": -1.52}, "charges_of_unlike_sites_e": {"O1": -1.5, "O2": -1.5, "O3": -1.57, "O4": -1.5, "O5": -1.51, "O6": -1.58, "O7": -1.5, "O8": -1.48, "O9": -1.5, "O10": -1.51, "O11": -1.52, "O12": -1.52, "O13": -1.5, "O14": -1.5, "O15": -1.52, "O16": -1.53, "O17": -1.48, "O18": -1.52, "O19": -1.5, "O20": -1.53, "O21": -1.59, "O22": -1.58, "O23": -1.51, "O24": -1.58}, "mean_basin_volumes_Å3": {"Mg": 5.3, "Zr": 10.2, "P": 2.8, "O": 17.2}}, "structure": {"cell": {"a": 8.902, "b": 8.947, "c": 15.266, "beta": 125.21}, "sites": [["Mg", "2a", 0.0104, 0.0426, 0.0139], ["Zr", "2a", 0.109, 0.3052, 0.5655], ["Zr", "2a", 0.3315, 0.2669, 0.3006], ["Zr", "2a", 0.5934, 0.2217, 0.0628], ["Zr", "2a", 0.8222, 0.2259, 0.7857], ["P", "2a", 0.2154, 0.3708, 0.8239], ["P", "2a", 0.4254, -0.0022, 0.1723], ["P", "2a", 0.5047, 0.4986, 0.1887], ["P", "2a", 0.721, 0.1304, 0.5321], ["P", "2a", 0.9345, 0.3348, 0.0398], ["P", "2a", 0.9946, 0.139, 0.3292], ["O", "2a", 0.0242, 0.2538, 0.4125], ["O", "2a", 0.0624, 0.3313, 0.8377], ["O", "2a", 0.0987, 0.2429, 0.1307], ["O", "2a", 0.1573, 0.3197, 0.7123], ["O", "2a", 0.1628, 0.1388, 0.3253], ["O", "2a", 0.2345, 0.082, 0.6071], ["O", "2a", 0.242, 0.4589, 0.3319], ["O", "2a", 0.355, 0.3858, 0.6159], ["O", "2a", 0.3905, 0.2882, 0.9092], ["O", "2a", 0.4301, 0.0979, 0.2545], ["O", "2a", 0.4336, 0.0866, 0.0897], ["O", "2a", 0.4545, 0.4167, 0.2558], ["O", "2a", 0.5203, 0.3923, 0.1169], ["O", "2a", 0.5648, 0.2338, 0.4517], ["O", "2a", 0.5799, 0.1156, 0.7299], ["O", "2a", 0.6634, 0.0333, 0.0118], ["O", "2a", 0.6888, 0.4201, 0.7604], ["O", "2a", 0.7811, 0.3493, 0.0543], ["O", "2a", 0.7868, 0.1789, 0.6452], ["O", "2a", 0.8188, 0.17, 0.2198], ["O", "2a", 0.8856, 0.1421, 0.5228], ["O", "2a", 0.8749, 0.2329, 0.942], ["O", "2a", 0.9899, 0.511, 0.5255], ["O", "2a", 0.9747, 0.017, 0.8688]], "relaxed_in": "r²SCAN", "starting_structure": "a calculated one from the Materials Project"}, "ground_state": {"method": "r²SCAN", "program": "our DFT code", "energy_above_hull_meV_per_atom": 6, "magnetic_order": "none"}, "notes_on_the_results": {"notes": ["The basins leave out 4% of the cell, where the density is under 0.001 electrons per bohr³."]}, "run_times": {"this_property": ["Our DFT code, r²SCAN single point with Bader charges (70 atoms, 36 k-points): 2.0 min on 16 vCPUs (AMD EPYC)."]}}